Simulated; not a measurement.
{"material": "amorphous SiO₂/largely crystalline HfO₂ with an oxide layer of 50% W and 50% Zr", "family": "dipole layers between amorphous silica and largely crystalline hafnia", "design": {"dopant": "W", "codopant": "Zr", "share": 50}, "added_cations_1e14_per_cm2": {"W": 3.63, "Zr": 3.63}, "method": "Learned potentials made this structure. NEP89 quenched the two films, and PET-MAD relaxed them, and then, with every mass set to 25 u, melted the middle of the stack at 5000 K, held it at 3200 K for 4.5 ps, cooled it to 1400 K in 9 ps and then to 100 K, and relaxed it. r²SCAN at 500 eV (PAW, Γ point, dipole correction) then relaxed it for up to 12 steps, towards 0.12 eV/Å. Atoms tagged 0 stayed where the potentials put them, and those tagged 2 moved as one body. The undoped stacks' and crystalline oxides' values were calculated beforehand in the DFT code, with the same PAW files. A threshold shift is the vacuum step of a blank, which is the same stack with a layer of HfO₂, less this stack's.", "check_against_measurements": "This method missed its check: for six elements, differences between mean shifts were 0.32 V off, where 0.25 was allowed and predicting no change gives 0.44. That supports a large change's direction, and not its size. The other quantities are unchecked. No measured shift was compared for W. No measured shift was compared for Zr.", "limits": "There is no silicon channel, gate metal or fixed charge, and the layer was put at the interface by hand. The potentials have no explicit long-range electrostatics. PET-MAD's energies favour large dipoles more than r²SCAN's do, so it probably exaggerates differences between layers. The slab's free faces can set its gap. The melt's height is fixed by an assumed volume for each oxide, which the added thickness mostly repeats.", "note": "This is one small glass. Its step scatters from glass to glass by 0.6 to 1.2 V, depending on the layer, so only the mean of many is a prediction. A state's shares are as the DFT code divides it among the atoms, and another division would give other shares.", "zero_of_the_shifts": "The blank only adds HfO₂ to HfO₂, which should shift nothing, yet its vacuum step lies 0.26 ± 0.05 V from that of the stack with no layer, for an unknown cause. So the zero of these shifts is unsure by about that much, and those from the blank were mostly more negative than the measured ones. This layer's mean shift is negative from the blank and positive from the stack with no layer, so the calculation doesn't show which way it moves a threshold.", "threshold_shift_of_all_cells_V": {"mean": -0.053, "standard_error": 0.065, "cells": 128, "mean_from_the_stack_with_no_layer": 0.211}, "r2SCAN": {"vacuum_step_hafnia_less_silica_eV": -2.269, "slab_gap_eV": 3.319, "highest_filled_state_shares": {"O": 0.96, "Si": 0.0, "Hf": 0.04, "Zr": 0.0, "W": 0.0}, "lowest_empty_state_shares": {"O": 0.4, "Si": 0.0, "Hf": 0.03, "Zr": 0.06, "W": 0.51}, "threshold_shift_V": 0.27, "largest_force_left_eV_per_angstrom": 0.539, "dopants": {"W": {"effective_coordination_number": 4.11, "oxygen_bond_angstrom": 1.798, "share_of_its_oxygens_on_Si": 0.0, "share_of_its_oxygens_on_Hf": 0.38}, "Zr": {"effective_coordination_number": 4.52, "oxygen_bond_angstrom": 2.032, "share_of_its_oxygens_on_Si": 0.12, "share_of_its_oxygens_on_Hf": 0.35}}, "Si_O_Si_bridges": 47, "oxygens_on_one_Si": 2, "O_O_bonds": 0}, "HSE06_on_that_structure": {"vacuum_step_hafnia_less_silica_eV": -2.38, "slab_gap_eV": 4.426}, "structure_from_the_learned_potentials": {"cell_angstrom": [10.5, 10.5, 30.0], "elements": "O O O O Si O O Si O O O Si O O Si O O Si O O O O O O O O O O Si O Si O Si O O Si O Si O O O O Si O Si O O Si O O Si Si Si O O Si O O O O O Si Si O Si Si O Si Si Si O O O O O O O O O O O Hf Hf O Hf Hf O O O O O O O O O O O O O Hf O Hf O Hf O O O Hf O O O O Hf O O O O O Hf O Hf O Hf Hf Hf Hf Hf Hf Hf Hf O O O Hf Hf O O Hf O O O Hf O Hf O O Zr O O O O O W O O O O Zr O Zr W O O O O W O Zr W O O O", "tags": "1011110101001111001100110100100110001000100101010101011100000001010010011121111122212121112221212222221212111222111122121121111121221222222211121111111111111111111111111111", "positions_angstrom": [[1.369, 1.948, 9.888], [8.316, 8.392, 5.429], [4.949, 3.934, 11.647], [1.228, 0.408, 12.011], [1.515, 1.916, 11.506], [0.088, 6.284, 12.327], [6.318, 6.711, 5.25], [4.516, 2.357, 11.567], [1.421, 1.264, 5.504], [6.654, 0.577, 10.1], [6.534, 1.057, 5.929], [5.37, 5.598, 5.942], [4.578, 9.414, 10.353], [4.169, 5.028, 9.542], [8.534, 8.828, 11.476], [0.327, 2.994, 11.95], [9.181, 1.003, 5.57], [1.27, 0.757, 8.801], [7.731, 10.033, 12.213], [8.321, 1.988, 11.654], [0.269, 9.429, 5.705], [5.67, 9.144, 5.737], [8.175, 7.361, 12.113], [3.339, 7.473, 9.093], [2.613, 5.385, 7.545], [8.66, 4.592, 12.102], [7.86, 4.992, 8.106], [8.038, 2.604, 7.287], [4.041, 5.219, 11.149], [3.978, 0.631, 5.705], [2.709, 4.539, 6.161], [9.227, 6.158, 10.057], [3.686, 8.064, 10.58], [3.137, 3.019, 6.458], [5.168, 0.045, 8.002], [8.206, 8.943, 8.329], [1.133, 9.867, 9.6], [0.126, 0.5, 6.088], [1.202, 4.577, 5.568], [2.591, 0.856, 7.874], [2.966, 2.305, 12.136], [9.595, 8.329, 7.75], [6.825, 8.054, 6.011], [4.433, 6.824, 11.376], [2.78, 1.459, 6.373], [4.342, 1.594, 10.115], [8.992, 4.563, 5.767], [9.138, 6.111, 11.687], [10.44, 6.802, 5.776], [5.744, 1.544, 12.317], [10.389, 5.257, 6.249], [1.092, 9.51, 11.188], [3.793, 6.082, 8.386], [10.143, 8.955, 11.606], [9.388, 3.573, 9.806], [7.099, 0.921, 11.621], [3.939, 5.173, 5.273], [8.042, 10.459, 7.763], [7.034, 8.044, 7.64], [0.086, 0.824, 7.7], [4.993, 6.322, 7.342], [9.786, 8.22, 6.135], [7.77, 4.099, 6.756], [8.145, 8.85, 9.913], [9.235, 4.966, 8.976], [5.14, 0.256, 9.597], [6.305, 4.276, 6.098], [5.329, 0.082, 6.379], [9.266, 3.252, 11.39], [7.97, 1.132, 6.652], [10.423, 5.112, 7.884], [2.328, 8.479, 11.399], [1.901, 3.667, 20.464], [9.926, 3.589, 21.071], [5.757, 7.099, 24.696], [9.939, 7.13, 21.132], [7.246, 3.678, 20.722], [3.879, 3.005, 16.902], [1.922, 1.801, 18.84], [0.825, 0.777, 16.199], [8.52, 1.847, 22.933], [1.8, 8.844, 24.322], [4.386, 0.096, 23.223], [5.215, 7.88, 18.801], [9.633, 3.597, 23.223], [5.97, 5.28, 20.649], [5.798, 5.342, 22.74], [6.917, 2.506, 18.637], [9.65, 1.83, 19.206], [6.57, 9.992, 14.799], [8.199, 7.093, 24.748], [2.947, 0.095, 24.747], [3.271, 5.346, 22.934], [2.533, 8.856, 19.247], [0.506, 7.097, 24.694], [6.1, 4.377, 16.719], [5.757, 3.595, 24.698], [0.549, 8.843, 22.737], [2.947, 3.595, 24.75], [1.799, 5.345, 24.322], [8.198, 0.094, 24.746], [7.052, 8.844, 24.323], [9.022, 9.173, 15.367], [1.8, 1.843, 24.322], [4.739, 3.588, 21.164], [0.548, 5.346, 22.736], [9.917, 0.103, 21.114], [0.939, 8.872, 20.692], [4.62, 7.076, 21.086], [3.27, 1.846, 22.934], [8.522, 8.844, 22.933], [8.519, 5.346, 22.932], [8.691, 7.126, 19.548], [1.953, 5.672, 18.805], [9.789, 5.362, 19.263], [9.089, 3.556, 17.177], [8.198, 3.597, 24.75], [5.798, 1.837, 22.74], [3.377, 7.028, 19.428], [0.547, 1.836, 22.738], [2.75, 3.672, 18.544], [7.179, 7.034, 20.98], [7.05, 1.843, 24.324], [6.068, 8.745, 20.56], [3.252, 0.298, 19.301], [0.758, 5.355, 20.643], [0.673, 1.909, 20.598], [8.686, 3.655, 19.153], [4.385, 3.596, 23.226], [5.958, 2.016, 20.584], [2.947, 7.095, 24.748], [5.798, 8.843, 22.74], [1.9, 0.222, 20.822], [9.636, 0.096, 23.221], [7.05, 5.345, 24.324], [3.27, 8.845, 22.933], [0.507, 3.597, 24.692], [4.385, 7.097, 23.223], [5.758, 0.096, 24.696], [0.506, 0.095, 24.694], [10.076, 8.874, 19.233], [8.73, 10.444, 19.393], [7.136, 0.284, 20.577], [9.636, 7.096, 23.221], [0.404, 3.676, 14.478], [7.192, 5.675, 18.836], [5.71, 6.309, 17.487], [4.58, 5.136, 19.044], [4.609, 1.944, 18.969], [1.377, 8.232, 16.459], [6.31, 1.637, 16.084], [8.87, 1.54, 14.922], [7.859, 0.255, 15.643], [9.309, 7.2, 17.477], [9.881, 6.351, 14.997], [1.939, 7.048, 20.922], [2.696, 9.895, 14.549], [1.24, 5.018, 13.253], [2.592, 5.003, 11.793], [1.816, 6.16, 16.525], [8.782, 7.415, 15.835], [7.031, 6.956, 15.955], [3.358, 10.358, 17.245], [3.686, 6.565, 17.092], [7.543, 8.759, 19.172], [5.639, 2.742, 17.263], [2.271, 5.875, 14.7], [10.469, 2.747, 16.08], [2.026, 9.918, 16.11], [8.088, 0.18, 17.439], [4.639, 10.476, 20.826], [1.444, 4.046, 17.014]]}, "structure_after_r2SCAN": {"cell_angstrom": [10.5, 10.5, 30.0], "elements": "O O O O Si O O Si O O O Si O O Si O O Si O O O O O O O O O O Si O Si O Si O O Si O Si O O O O Si O Si O O Si O O Si Si Si O O Si O O O O O Si Si O Si Si O Si Si Si O O O O O O O O O O O Hf Hf O Hf Hf O O O O O O O O O O O O O Hf O Hf O Hf O O O Hf O O O O Hf O O O O O Hf O Hf O Hf Hf Hf Hf Hf Hf Hf Hf O O O Hf Hf O O Hf O O O Hf O Hf O O Zr O O O O O W O O O O Zr O Zr W O O O O W O Zr W O O O", "tags": "1011110101001111001100110100100110001000100101010101011100000001010010011121111122212121112221212222221212111222111122121121111121221222222211121111111111111111111111111111", "positions_angstrom": [[1.354, 1.929, 9.906], [8.316, 8.392, 5.429], [5.032, 3.971, 11.625], [1.392, 0.379, 12.021], [1.531, 1.921, 11.529], [0.192, 6.342, 12.316], [6.318, 6.711, 5.25], [4.537, 2.406, 11.534], [1.421, 1.264, 5.504], [6.669, 0.605, 10.093], [6.534, 1.057, 5.929], [5.37, 5.598, 5.942], [4.553, 9.492, 10.344], [4.123, 5.053, 9.58], [8.566, 8.846, 11.471], [0.28, 2.849, 12.025], [9.181, 1.003, 5.57], [1.27, 0.757, 8.801], [7.718, 10.034, 12.187], [8.269, 2.046, 11.697], [0.269, 9.429, 5.705], [5.67, 9.144, 5.737], [8.272, 7.381, 12.132], [3.362, 7.493, 9.075], [2.613, 5.385, 7.545], [8.752, 4.626, 12.154], [7.86, 4.992, 8.106], [8.038, 2.604, 7.287], [4.176, 5.304, 11.178], [3.978, 0.631, 5.705], [2.709, 4.539, 6.161], [9.263, 6.154, 10.066], [3.74, 8.102, 10.543], [3.137, 3.019, 6.458], [5.168, 0.045, 8.002], [8.206, 8.943, 8.329], [1.186, 9.853, 9.592], [0.126, 0.5, 6.088], [1.202, 4.577, 5.568], [2.591, 0.856, 7.874], [2.99, 2.394, 12.082], [9.595, 8.329, 7.75], [6.825, 8.054, 6.011], [4.599, 6.913, 11.304], [2.78, 1.459, 6.373], [4.381, 1.673, 10.068], [8.992, 4.563, 5.767], [9.237, 6.128, 11.699], [10.44, 6.802, 5.776], [5.716, 1.539, 12.306], [10.389, 5.257, 6.249], [1.154, 9.511, 11.178], [3.793, 6.082, 8.386], [10.177, 9.033, 11.605], [9.385, 3.588, 9.842], [7.093, 0.938, 11.624], [3.939, 5.173, 5.273], [8.042, 10.459, 7.763], [7.034, 8.044, 7.64], [0.086, 0.824, 7.7], [4.993, 6.322, 7.342], [9.786, 8.22, 6.135], [7.77, 4.099, 6.756], [8.161, 8.844, 9.913], [9.235, 4.966, 8.976], [5.155, 0.313, 9.583], [6.305, 4.276, 6.098], [5.329, 0.082, 6.379], [9.298, 3.259, 11.435], [7.97, 1.132, 6.652], [10.423, 5.112, 7.884], [2.366, 8.434, 11.407], [3.128, 4.34, 20.712], [11.183, 4.204, 21.344], [7.03, 7.712, 24.966], [11.171, 7.763, 21.376], [8.507, 4.302, 21.005], [5.108, 3.617, 17.268], [3.23, 2.46, 19.145], [1.995, 1.438, 16.555], [9.792, 2.461, 23.204], [3.072, 9.458, 24.592], [5.658, 0.709, 23.493], [6.399, 8.499, 19.06], [10.906, 4.211, 23.493], [7.211, 5.892, 20.914], [7.07, 5.955, 23.01], [8.183, 3.153, 18.911], [10.925, 2.442, 19.476], [7.892, 10.679, 14.884], [9.472, 7.707, 25.018], [4.22, 0.708, 25.017], [4.543, 5.959, 23.205], [3.745, 9.477, 19.531], [1.779, 7.71, 24.964], [7.325, 4.97, 17.034], [7.03, 4.208, 24.968], [1.822, 9.457, 23.007], [4.22, 4.208, 25.02], [3.072, 5.958, 24.592], [9.471, 0.708, 25.016], [8.324, 9.457, 24.594], [10.226, 9.842, 15.724], [3.072, 2.456, 24.592], [5.997, 4.183, 21.409], [1.82, 5.959, 23.006], [11.177, 0.698, 21.366], [2.156, 9.51, 20.956], [5.875, 7.687, 21.364], [4.543, 2.46, 23.204], [9.794, 9.458, 23.203], [9.792, 5.96, 23.202], [9.921, 7.74, 19.766], [3.135, 6.36, 19.064], [10.998, 5.974, 19.539], [10.312, 4.174, 17.456], [9.471, 4.21, 25.02], [7.07, 2.45, 23.01], [4.58, 7.661, 19.753], [1.82, 2.45, 23.008], [3.931, 4.38, 18.784], [8.437, 7.656, 21.228], [8.323, 2.457, 24.594], [7.312, 9.356, 20.817], [4.508, 0.912, 19.579], [1.975, 6.006, 20.918], [1.946, 2.534, 20.865], [9.943, 4.253, 19.445], [5.657, 4.21, 23.496], [7.24, 2.619, 20.868], [4.22, 7.708, 25.018], [7.071, 9.456, 23.01], [3.155, 0.849, 21.098], [10.908, 0.709, 23.491], [8.323, 5.958, 24.594], [4.543, 9.458, 23.203], [1.78, 4.21, 24.962], [5.658, 7.71, 23.494], [7.03, 0.71, 24.966], [1.779, 0.709, 24.964], [11.306, 9.474, 19.462], [9.975, 11.052, 19.625], [8.402, 0.892, 20.837], [10.908, 7.709, 23.491], [1.336, 4.272, 14.637], [8.381, 6.305, 19.108], [6.884, 6.916, 17.75], [5.749, 5.783, 19.334], [5.974, 2.404, 19.22], [2.587, 8.889, 16.766], [7.5, 2.233, 16.346], [10.107, 2.174, 15.183], [9.038, 0.961, 15.898], [10.561, 7.692, 17.63], [10.722, 7.065, 14.93], [3.184, 7.677, 21.244], [3.832, 10.589, 14.827], [1.681, 5.815, 13.513], [2.813, 5.241, 12.02], [3.024, 6.828, 16.73], [9.885, 8.093, 16.06], [8.13, 7.733, 16.275], [4.56, 10.987, 17.514], [4.925, 7.072, 17.203], [8.77, 9.373, 19.405], [6.87, 3.332, 17.575], [2.954, 6.667, 14.863], [11.653, 3.391, 16.326], [3.201, 10.582, 16.402], [9.295, 0.83, 17.707], [5.887, 11.059, 21.12], [2.651, 4.7, 17.216]]}, "run_times": ["melt and quench of 2 cells with the learned potential PET-MAD, 64 runs (172 atoms): 2,809 to 6,011 s each on 4 vCPUs (AMD EPYC, Intel Xeon).", "r²SCAN relaxation, 128 runs (172 atoms): 131 to 934 s each on 16 vCPUs (AMD EPYC, Intel Xeon).", "HSE06 single point, 4 runs (172 atoms): 763 to 1,164 s each on 16 vCPUs (Intel Xeon)."]}